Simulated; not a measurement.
{"formula": "GeF2", "space_group": "Pnma", "property": "orbital make-up of the electronic states", "method": {"name": "r²SCAN+rVV10, with Löwdin's projections of the states", "program": "our DFT code", "known_error": "In our tests on 61 crystals, our DFT code and VASP agreed within 0.05 eV on a centre and 1 point on a share nine times in ten, but another choice of orbitals often changes a share by 10 to 60% of itself, and typically moves a centre by 0.1 eV, or by 0.3 for an early metal's d and 0.7 for a metal's p."}, "notes": ["Our DFT code projects the states on free atoms' orbitals, made orthogonal by Löwdin's method, and our own script averages over energy, so counts and shares are approximate.", "A shell's centre is the mean energy of the middle 80% of its filled states, over all its element's atoms, and its marks are the means around their 10% and 90% points. Its count includes its share of the bonds, so a formally empty shell has one too.", "What a shell has below the lowest energy that is counted, as in the 2s bands of N, O and F, is left out, so its count can be short.", "Energies are from the valence-band top, and states are counted down to −12 eV, or −17 for Ge 4s. A shell may have gaps between its marks, so its centre is a mean and needn't be a level. Weight in a distant band can pull a mark far out, and the centre too.", "The shares of the highest filled and the lowest empty state are means over any states that are degenerate with them. Those within 0.3 eV can differ, since a flatter band nearby can outweigh that state.", "The rest of the states lies in shells that aren't named, such as most elements' outer s, or in no orbital, as between the atoms.", "The remaining notes are on the crystal's structure and ground state.", "The gap of a halide in r²SCAN+rVV10 is typically 25 to 35% too narrow, by our tests."], "caution": "The crystal's structure or ground state is in some doubt; see the notes after the results.", "values": {"filled_shells": {"Ge 4s": {"electrons_per_atom": 1.7, "centre_eV": -3.52, "lower_mark_eV": -8.7, "upper_mark_eV": -0.2}, "Ge 4p": {"electrons_per_atom": 1.0, "centre_eV": -3.19, "lower_mark_eV": -6.0, "upper_mark_eV": -0.2}, "F 2p": {"electrons_per_atom": 5.6, "centre_eV": -3.92, "lower_mark_eV": -6.6, "upper_mark_eV": -2.4}}, "shares_within_0.3_eV_of_the_valence_band_top_percent": {"Ge 4s": 44, "F 2p": 33, "Ge 4p": 23, "the rest": 1}, "shares_within_0.3_eV_of_the_conduction_band_bottom_percent": {"Ge 4p": 82, "F 2p": 7, "the rest": 11}, "shares_of_the_highest_filled_state_percent": {"Ge 4s": 50, "Ge 4p": 28, "F 2p": 22, "the rest": 1}, "shares_of_the_lowest_empty_state_percent": {"Ge 4p": 82, "F 2p": 7, "the rest": 11}}, "structure": {"cell": {"a": 8.271, "b": 5.224, "c": 4.285}, "sites": [["Ge", "4c", 0.1131, 0.25, 0.2612], ["F", "4a", 0, 0, 0], ["F", "4c", 0.2781, 0.25, 0.9819]], "relaxed_in": "r²SCAN+rVV10", "starting_structure": "a calculated one from the Materials Project"}, "ground_state": {"method": "r²SCAN+rVV10", "program": "our DFT code", "energy_above_hull_meV_per_atom": 28, "magnetic_order": "none"}, "notes_on_the_results": {"notes": ["The remaining notes are on the crystal's structure and ground state.", "Another structure of this formula, a measured one (COD 1528938) in space group P2_12_12_1, lies 7 meV per atom below the crystal."]}, "run_times": {"this_property": ["Our DFT code, r²SCAN+rVV10 single point with density of states (12 atoms, 90 k-points, 1,001-point k-mesh for the density of states): 13 s on 16 vCPUs (AMD EPYC)."]}}